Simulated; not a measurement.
{"formula": "ZnRh2O4", "space_group": "Fd-3m", "property": "point defect", "of": {"defect": "Gd on Zn's site"}, "method": {"name": "HSE06 supercell at one k-point, with the atoms held where r²SCAN left them after a search in PBEsol, and corrected for its size, with the 4f electrons of Gd held in the core, as many as Gd³⁺ has", "program": "VASP 6.6.1, with our DFT code for the band gap and the permittivities, and pydefect 0.10.1 for the correction", "known_error": "This sort of defect wasn't checked systematically, but donors' levels deeper than 0.1 eV were 0.3 eV from measured ones on average, and anion vacancies' 0.5 eV; any level at which the 4f shell of Gd gains or loses an electron is missing, and so is any charge that needs one."}, "notes": ["Charges from +1 to −1 were calculated, in a supercell of 84 atoms whose images lie 10.4 Å apart. There, at one mean-value k-point, away from Γ, VASP relaxed nine defect structures with PBEsol, and then, with r²SCAN, the best at each charge that the defect held. A relaxation stops, often at its first step in the second functional, once it is predicted to gain under 4 meV more in the first or 8 meV in the second, and that gain is counted. One that runs out of steps may have up to 50 meV left. The size correction (after Kumagai and Oba) uses a static permittivity of 11.0.", "Only the nearest neighbours are listed, so longer bonds may be left out.", "In such a compound of Rh, HSE06's gap may be too wide as well as too narrow, and the levels' depths err with it.", "The remaining notes are on the crystal's structure and ground state.", "The gap of an oxide of Zn, Cd, In or tetravalent Sn in r²SCAN is often half the real one."], "caution": "Some of these results are doubtful; see the notes after them.", "structure": {"origin_choice": 2, "cell": {"a": 8.521}, "sites": [["Zn", "8a", 0.125, 0.125, 0.125], ["Rh", "16d", 0.5, 0.5, 0.5], ["O", "32e", 0.2599, 0.2599, 0.2599]], "relaxed_in": "r²SCAN", "starting_structure": "a measured one from the Crystallography Open Database"}, "values": {"host_band_gap_eV": 2.9, "stable_charges": [1, 0], "further_charges_may_be_stable": true, "transition_levels": [{"charges": "+1/0", "above_valence_band_eV": 2.76, "below_conduction_band_eV": 0.15}]}, "ground_state": {"method": "r²SCAN", "program": "our DFT code", "energy_above_hull_meV_per_atom": 0, "magnetic_order": "none"}, "notes_on_the_results": {"notes": ["VASP then ran HSE06 on two of the defect's structures and on the perfect cell, with the atoms held. Those are the states that were stable in r²SCAN or might become so, and the hybrid hasn't tested any other charge. The valence-band top is the perfect cell's highest level, moved by r²SCAN's step from its k-point to the true top, and the gap of 2.9 eV is HSE06's by our DFT code.", "As the Fermi level rises through the gap, the defect's charge goes from +1 to 0. (+1/0) lies 2.76 eV above the valence-band top and 0.15 eV below the conduction-band bottom. No negative state was found to be stable in the gap (but no starting structure put a second electron into the first one's distortion).", "Counting from the valence-band top, the study from r²SCAN's energies, in the same gap, has (+1/0) at 2.78 eV. That study's energy at a charge of 0 isn't plain r²SCAN's, whose self-interaction tends to spread a carrier. The trapped electron's energy is taken from its orbital, as calculated in the same structure without that carrier.", "At a charge of +1, it has 4 O at 2.13 Å, where Zn had 4 O at 1.99 Å. At a charge of 0, with one unpaired electron and 78% of the atoms' spin on one Rh, it has 4 O at 2.11 to 2.14 Å, where Zn had 4 O at 1.99 Å.", "The 4f electrons of Gd are held in the core, so any band edge, level or trapping that they would bring is left out. At a charge of −1 the extra electrons spread widely from each of the search's usual starting structures that settled in PBEsol, whose conduction band lies too low. So three distorted starting structures were relaxed again at a k-point where that band lies 0.14 eV higher. None gave a settled structure with those electrons localised in the gap. A DX centre isn't ruled out."]}, "run_times": {"this_property": ["Our DFT code, r²SCAN single point (14 atoms, 4×4×4 k-mesh): 4 s on 4 vCPUs (AMD EPYC 9R14).", "Our DFT code, HSE06 single point with band energies (14 atoms, 5×5×5 k-mesh, bands at 3 k-points): 57 s on 16 vCPUs (AMD EPYC).", "Our DFT code, r²SCAN single point with band energies (14 atoms, 5×5×5 k-mesh, bands at 4 k-points): 7 s on 4 vCPUs (AMD EPYC).", "Our DFT code, r²SCAN DFPT Γ-point phonons, permittivity and Born charges with their ground state (14 atoms, 5×5×5 k-mesh, further k-points of its own for the field's response): 37 s on 16 vCPUs (AMD EPYC).", "pydefect, finite-size charge corrections, 12 runs: 2 to 4 s each on 4 vCPUs, summing to 36 s.", "Its runs, timed or not, include those on the perfect crystal, and the semilocal search for the defect's structures."]}}